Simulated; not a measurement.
{"formula": "Rb2SnCl6", "space_group": "Fm-3m", "property": "lattice thermal conductivity", "of": {"temperature_K": 600}, "method": {"name": "the phonons' Boltzmann equation with three-phonon, four-phonon and isotope scattering, and wave-like tunnelling between branches, on forces from r²SCAN+rVV10", "program": "The DFT code, phono3py 4.13 and FourPhonon 1.3, with our own scripts for the force constants", "known_error": "In our tests near 300 K, some in PBEsol, crystals that were too anharmonic for this method or had imaginary modes came out at 0.3 to 4 times the measured value."}, "notes": ["Wavevectors q are in the reciprocal axes of the conventional cell.", "The values leave out spin–orbit coupling.", "The remaining notes are on the crystal's structure and ground state.", "The gap of a halide in r²SCAN+rVV10 is typically 25 to 35% too narrow, by our tests."], "caution": "Some of these results are doubtful; see the notes after them.", "structure": {"cell": {"a": 10.018}, "sites": [["Rb", "8c", 0.25, 0.25, 0.25], ["Sn", "4a", 0, 0, 0], ["Cl", "24e", 0.2438, 0, 0]], "relaxed_in": "r²SCAN+rVV10", "starting_structure": "a measured one from the Crystallography Open Database"}, "values": {"conductivity_W_per_m_K": null}, "ground_state": {"method": "r²SCAN+rVV10", "program": "dft", "energy_above_hull_meV_per_atom": 0, "magnetic_order": "none"}, "notes_on_the_results": {"notes": ["The conductivity isn't settled, since in displacements as large as thermal motion's at 600 K the cubic forces are 30.1% of the harmonic ones, and we trust force constants of the lattice at rest only up to 30%. The fitted force constants give no imaginary phonon.", "Its phonons' widths are on average 24.0% of their frequencies, counting none as over 100%, where we trust this perturbation theory only up to 8%. Without four-phonon scattering, whose calculated rates are unsure once they are so high, the mean width would be 9.5%. The solution itself came to 0.33 W/(m K), as a mean over directions. That and the figures below may be far off, and count as no values. In our tests, crystals that were too anharmonic mostly came out at 0.4 to 0.9 times their measured conductivities, but CuI at 4 times. The force constants were fitted to the forces in 56 randomly displaced supercells, with Born charges found by perturbation theory with r²SCAN.", "The heat capacity is 1.46 MJ/(m³ K). In displacements as large as classical thermal motion's, the cubic forces are 30% of the harmonic ones. The strongest bonds set that figure, which says little of a loosely held atom. Over all the modes, most of which carry little heat, the phonons' widths are on average 24.0% of their frequencies, and would be 9.5% without four-phonon scattering. Four-phonon collisions make 38% of the scattering of those that carry the heat.", "Half of the heat is carried by phonons below 32 cm⁻¹, and nine tenths below 173, in a spectrum that reaches 338 and whose widest gap runs from 182 to 241. Half is carried by free paths of over 2.4 nm, in modes that hold 1.6% of the heat capacity. Half is carried by phonons that are faster than 1.6 km/s, and half by those that live longer than 1.5 ps. These medians follow whichever modes still carry the heat, so more scattering can raise them.", "By frequency, in steps of 50 cm⁻¹ from zero, the shares of the heat are 77, 10, 1, 2, 1 and 4%, with 4% above 300. By branch, counted from the lowest at each wavevector, the first 6 carry 27, 27, 20, 4, 2 and 2%, and the other 21 together 18%.", "These are the 8 modes with the largest shares of the heat on this mesh of 1,331 wavevectors, each with its number of equivalent wavevectors, its frequency, speed and lifetime, and their joint share: branch 3 at q = (1/11, 1/11, 1/11), ×8, 17 cm⁻¹, 3.2 km/s, 5.7 ps, 6.8%; branch 3 at q = (2/11, 0, 0), ×6, 17 cm⁻¹, 2.8 km/s, 6.1 ps, 3.9%; branch 3 at q = (2/11, 2/11, 0), ×12, 26 cm⁻¹, 2.9 km/s, 2.9 ps, 3.2%; branch 1 at q = (1/11, 1/11, 1/11), ×8, 8 cm⁻¹, 1.6 km/s, 9.8 ps, 2.8%; branch 2 at q = (1/11, 1/11, 1/11), ×8, 8 cm⁻¹, 1.6 km/s, 9.8 ps, 2.8%; branch 1 at q = (3/11, 1/11, 1/11), ×24, 17 cm⁻¹, 1.8 km/s, 3.0 ps, 2.5%; branch 2 at q = (3/11, 1/11, 1/11), ×24, 18 cm⁻¹, 1.8 km/s, 2.6 ps, 2.0%; branch 2 at q = (5/11, 3/11, 1/11), ×48, 32 cm⁻¹, 1.7 km/s, 1.5 ps, 1.9%. The modes nearest Γ also stand for the longer waves that the mesh misses, so their shares, and those of the lowest frequencies, depend on the mesh. The four-phonon rates are sampled at random, so the lifetime and share of a mode that is scattered mostly that way can be far off.", "It would be 55% higher without four-phonon scattering, the same with one isotope of each element, and 1% lower by relaxation times, which treat every collision as resisting the flow. Tunnelling between modes gives 53% of it, or 0.17 W/(m K), which is left out of the shares of the heat above. Our own correction for the longest sound waves, which phono3py's mesh samples poorly, gives 5% of the conductivity. In grains of 100 nm, whose walls scatter every phonon, it is 0.32 W/(m K), or 97% as much. Of the heat in those grains, tunnelling aside, half is carried below 32 cm⁻¹ and nine tenths below 176, and the lowest three branches carry 73%. Tunnelling isn't calculated again for the mean values without four-phonon scattering, with one isotope of each element and in grains, but is held at 0.17 W/(m K).", "By the fitted force constants, the lowest optical mode at Γ is 35 cm⁻¹, with 100% of its kinetic energy on Cl; and the lowest mode of the waves that double the cell, at L, is 33 cm⁻¹, moving the atoms mostly across the wavevector, with 41% of its kinetic energy on Cl, 30% on Rb and 29% on Sn. Under 40 cm⁻¹ the fit can be off by tens of cm⁻¹, and can hide a weak instability.", "At 600 K its phonons are strongly damped. Heat then also shifts their frequencies, which is left out, and can change the value by a third or more.", "A separate calculation of its harmonic spectrum, by frozen waves, found no imaginary mode at its own wavevectors."]}, "run_times": {"this_property": ["Drawing of randomly displaced supercells: 1 s on 4 vCPUs (Intel Xeon).", "r²SCAN+rVV10 single point, 40 runs: from 10 s (36 atoms, 2 k-points) to 22 s (36 atoms, 4 k-points) on 4 vCPUs (AMD EPYC), summing to 9.8 min.", "r²SCAN+rVV10 single point, 20 runs: from 6 s (45 atoms, 4 k-points) to 13 s (45 atoms, 2×2×2 k-mesh) on 16 vCPUs (AMD EPYC), summing to 3.1 min.", "r²SCAN DFPT permittivity and Born charges with their ground state (9 atoms, 4×4×4 k-mesh, further k-points of its own for the field's response): 17 s on 4 vCPUs (AMD EPYC).", "phono3py and FourPhonon, phonon Boltzmann transport with three-phonon scattering and randomly sampled four-phonon processes, after a fit of force constants to given forces (9 atoms, 1,331 three-phonon q-points): 57 s on 16 vCPUs (AMD EPYC).", "Together these used 1.8 vCPU-hours."]}}